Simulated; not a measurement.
{"formula": "Ta3TeI3Br4", "space_group": "P3m1", "property": "refractive index and optical absorption", "method": {"name": "r²SCAN+rVV10 by independent particles, moved to HSE06's gap, without excitons, local fields, phonons or spin–orbit coupling", "program": "dft", "known_error": "In our tests on 54 crystals with direct gaps over 1.2 eV, it missed the refractive index measured below the gap by 3% on average, while Abbe numbers were about a quarter too high, and absorption near the edge was often only half the measured."}, "notes": ["Local fields would lower the index and the absorption most for light polarised perpendicular to its layers. In our tests on four layered semiconductors, that index less the one within the layers was 0.2 to 0.6 too high, so a large birefringence may be half the real one, and a small one many times too small or of the wrong sign. If p, d or f levels of Te and I form a band edge, spin–orbit coupling mixes them, which can brighten a weak or forbidden transition, though not one that parity forbids.", "The onsets share the error of HSE06's gap. We have no test on such crystals, and in our tests on other compounds of early transition metals HSE06 was usually wider than the measured gap, mostly an edge of absorption, by 0.4 to 1.0 eV."], "caution": "Some of these results are doubtful; see the notes after them.", "structure": {"cell": {"a": 7.406, "c": 6.796}, "sites": [["Ta", "3d", 0.1314, 0.8686, 0], ["Te", "1a", 0, 0, 0.3097], ["I", "3d", 0.502, 0.498, 0.2282], ["Br", "1b", "1/3", "2/3", 0.8003], ["Br", "3d", 0.8339, 0.1661, 0.7534]], "relaxed_in": "r²SCAN+rVV10", "starting_structure": "a calculated one, made by putting other elements into a structure from the Materials Project or the Crystallography Open Database and relaxing it with the learned potential PET-OMat"}, "values": {"refractive_index_at_long_wavelengths": 2.73, "electronic_permittivity": 7.44, "refractive_index_at_589_nm": 2.89, "refractive_index_at_589_nm_by_polarisation": {"across c": 2.81, "along c": 3.04}, "birefringence_at_long_wavelengths": 0.332, "birefringence_at_589_nm": 0.233, "abbe_number": null, "onset_of_direct_absorption_at_1_per_μm_eV": 1.44, "onset_above_band_gap_eV": 0.0, "onset_of_direct_absorption_at_10_per_μm_eV": 1.83, "direct_absorption_at_589_nm_per_μm": 1.3, "efficiency_of_an_ideal_solar_cell_0.5_μm_thick_by_direct_absorption_percent": 32.0}, "ground_state": {"method": "r²SCAN+rVV10", "program": "dft", "energy_above_hull_meV_per_atom": 14, "magnetic_order": "none"}, "notes_on_the_results": {"notes": ["Every transition is moved up by 0.54 eV, which makes the least direct gap 1.44 eV, as in HSE06. That is also its band gap.", "The transition across r²SCAN+rVV10's least direct gap, at M, is weak: its Kane energy 2|p|²/m is 0.07 eV, as a mean over polarisations (0.10 across c and 0.02 along c). The first transition at that point whose mean Kane energy is 1 eV or more lies 2.11 eV higher.", "Up to 8 eV, the mean ε₂, smoothed by 0.1 eV, has 7 peaks, of which the lowest in energy and the most prominent are 2.6 at 1.8 eV, 3.5 at 2.6 eV, 7.9 at 3.9 eV and 7.4 at 6.8 eV.", "Light of 589 nm lies above the direct gap, so the index there is the real part of a complex one, which we haven't tested and which can change fast with the wavelength. The mean index rises by 0.2781 from 656 to 486 nm, for an Abbe number of 6.8, which doesn't count, since the crystal absorbs at or near those wavelengths.", "Sunlight (AM1.5G) offers 31.2 mA/cm² above the band gap of 1.44 eV, of which a film 500 nm thick on a mirror, with no reflection at its front, absorbs 30.4. With only the radiative loss of a perfect absorber with that gap, a film's efficiency would be 32.0%.", "Spin–orbit coupling, which is left out, narrows the least direct gap by 0.07 eV, and may move the onsets by as much.", "The remaining notes are on the crystal's structure and ground state.", "At its size, the gap in r²SCAN+rVV10 is typically 20 to 40% too narrow, by our tests, and can be under half the real one."]}, "run_times": {"this_property": ["HSE06 single point with band energies (11 atoms, 4×4×4 k-mesh, bands at 5 k-points): 1.7 min on 16 vCPUs (Intel Xeon).", "r²SCAN+rVV10 single point with independent-particle optics (11 atoms, 150 k-points, 140 bands, k·p interpolation between the k-points): 95 s on 4 vCPUs (Intel Xeon).", "r²SCAN+rVV10 single point with independent-particle optics (11 atoms, 150 k-points, 1 k-point for the optics, 33 empty bands): 85 s on 4 vCPUs (Intel Xeon).", "Together these used 40 vCPU-minutes."]}}